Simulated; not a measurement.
{"formula": "HoMnGe", "space_group": "Pnma", "property": "plasma frequency and Fermi velocity", "method": {"name": "r²SCAN", "program": "Our DFT code and BoltzTraP2 26.3.1", "known_error": "In our tests on 28 metals, its plasma frequencies missed the measured ones by 13% in the median and were mostly too high, most of all in the magnets Fe and FeSn, at 1.7 and 2.6 times the measured."}, "notes": ["BoltzTraP2 interpolated the bands from 164 irreducible k-points. The sums over the Fermi surface are at 300 K, without spin–orbit coupling. The plasma frequency is Drude's, unscreened. All electrons are taken to have one mean free path λ, which isn't calculated. Correlations that make electrons heavier are left out.", "These are the figures of the magnetic order that is given, and can change much with that order.", "The remaining notes are on the crystal's structure and ground state.", "Ho is calculated as trivalent, with its 4f electrons held in the core, so their moment and levels are left out. Its PAW file is pslibrary's, regenerated with an added f projector that was set by agreement with VASP.", "A non-collinear magnetic order, of which none was calculated, may be lower.", "r²SCAN can give a metal moments that are too large, or that the real one lacks, and can choose the wrong order.", "r²SCAN's large moments on Mn made several metals' volumes over 5% too large in our tests."], "values": {"plasma_frequency_eV": 1.94, "rms_fermi_velocity_1e5_m_per_s": 1.81, "resistivity_times_mean_free_path_1e-16_ohm_m2": 25.2, "lowest_plasma_frequency_eV": 1.79, "highest_plasma_frequency_eV": 2.14, "resistivity_times_mean_free_path_along_best_axis_1e-16_ohm_m2": 20.2, "resistivity_times_mean_free_path_along_worst_axis_1e-16_ohm_m2": 30.3}, "structure": {"cell": {"a": 6.995, "b": 4.121, "c": 8.119}, "sites": [["Ho", "4c", 0.0236, 0.25, 0.1816], ["Mn", "4c", 0.1423, 0.25, 0.5618], ["Ge", "4c", 0.2723, 0.25, 0.8809]], "relaxed_in": "r²SCAN", "starting_structure": "a measured one from the Crystallography Open Database"}, "ground_state": {"method": "r²SCAN", "program": "our DFT code", "energy_above_hull_meV_per_atom": 0, "magnetic_order_without_4f_moments": "antiferromagnetic"}, "notes_on_the_results": {"notes": ["The plasma frequency is 2.14 eV along b, 1.88 along c and 1.79 along a, with a root mean square of 1.94. On their own k-mesh, these sums have 0.85 states per eV and atom at the Fermi level.", "The resistivity times λ is 20.2 × 10⁻¹⁶ Ω m² along b, 27.3 along c and 30.3 along a, with a harmonic mean of 25.2."]}, "run_times": {"this_property": ["Our DFT code, r²SCAN single point with band energies, 3 runs (12 atoms, 360 k-points, spin-polarised): from 60 s (bands at 69 k-points) to 1.8 min (bands at 320 k-points) on 16 vCPUs (AMD EPYC), summing to 3.9 min.", "BoltzTraP2, band interpolation and Boltzmann transport, 2 runs (12 atoms, 10 bands): 4 s (69 irreducible k-points) and 4 s (164 irreducible k-points) on 4 vCPUs (Intel Xeon).", "Together these used 63 vCPU-minutes."]}}